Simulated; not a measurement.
{"formula": "AgPd(CO3)2", "space_group": "P-1", "property": "refractive index and optical absorption", "method": {"name": "r²SCAN by independent particles, moved to HSE06's gap, without excitons, local fields, phonons or spin–orbit coupling", "program": "dft", "known_error": "We have no test on magnets, and in our tests on 54 other crystals with direct gaps over 1.2 eV, it missed the refractive index measured below the gap by 3% on average."}, "notes": ["The onsets share the error of HSE06's gap. In our one test on a magnet of a 4d or 5d metal HSE06's gap was about 2 eV wider than the measured one, and in 44 magnetic insulators of 3d metals it missed by 0.7 eV on average.", "The remaining notes are on the crystal's structure and ground state.", "r²SCAN can choose the wrong magnetic order, or give one to a crystal that really has none."], "caution": "Some of these results are doubtful; see the notes after them.", "values": {"refractive_index_at_long_wavelengths": 2.42, "electronic_permittivity": 5.87, "refractive_index_at_589_nm": 3.63, "refractive_index_at_589_nm_by_polarisation": {"at 9° from c": 3.21, "at 44° from b": 3.65, "at 17° from a": 3.99}, "birefringence_at_long_wavelengths": 0.417, "birefringence_at_589_nm": 0.776, "abbe_number": null, "onset_of_direct_absorption_at_1_per_μm_eV": 1.91, "onset_above_band_gap_eV": 0.09, "onset_of_direct_absorption_at_10_per_μm_eV": 2.09, "direct_absorption_at_589_nm_per_μm": 11, "efficiency_of_an_ideal_solar_cell_0.5_μm_thick_by_direct_absorption_percent": 23.2}, "structure": {"cell": {"a": 4.706, "b": 4.871, "c": 6.176, "alpha": 90.59, "beta": 111.68, "gamma": 118.52}, "sites": [["Ag", "1a", 0, 0, 0], ["Pd", "1g", 0, 0.5, 0.5], ["C", "2i", 0.4827, 0.2512, 0.7128], ["O", "2i", 0.2176, 0.2694, 0.7149], ["O", "2i", 0.2491, 0.4922, 0.2918], ["O", "2i", 0.4815, 0.9921, 0.7298]], "relaxed_in": "r²SCAN", "starting_structure": "a calculated one from the Alexandria database"}, "ground_state": {"method": "r²SCAN", "program": "dft", "energy_above_hull_meV_per_atom": 34, "magnetic_order": "antiferromagnetic", "kind_of_order_is_decided_in_this_method": false}, "notes_on_the_results": {"notes": ["Every transition is moved up by 1.13 eV, which makes the least direct gap 1.89 eV, as in HSE06. The band gap in HSE06 is 1.82 eV, and without phonons nothing is absorbed between the two.", "The transition across r²SCAN's least direct gap is weak: its Kane energy 2|p|²/m is 0.01 eV, as a mean over polarisations. No transition at that point up to 3.0 eV higher has a mean Kane energy of 1 eV.", "Some polarisation reaches 1 per μm at 1.89 eV, and at 2.02 eV all of them do, a spread of 0.13 eV. The first polarisation lies at 35° from c and the last at 29° from b, 87° apart.", "Up to 9 eV, the mean ε₂, smoothed by 0.1 eV, has peaks of 9.7 at 2.3 eV, 4.2 at 3.3 eV, 4.2 at 3.8 eV and 2.7 at 6.7 eV.", "Light of 589 nm lies above the direct gap, so the index there is the real part of a complex one, which we haven't tested and which can change fast with the wavelength. The mean index doesn't rise from 656 nm to 486, where it is 3.13 and 1.97, so it has no Abbe number.", "Sunlight (AM1.5G) offers 19.1 mA/cm² above the band gap of 1.82 eV, of which a film 500 nm thick on a mirror, with no reflection at its front, absorbs 16.6 by direct transitions. With only the radiative loss of a perfect absorber with that gap, a film's efficiency would be 23.2%. That is as uncertain as the absorption near the edge.", "The shift exceeds the gap that it corrects, so the strength of the absorption near the edge is uncertain. Where that absorption is strong, the index is uncertain too, even at long wavelengths. In a magnet one shift for all transitions is crude, and those within an ion's own shell, which colour many such crystals, are missing.", "The remaining notes are on the crystal's structure and ground state.", "The crystal's relaxation began in space group R-3 with 10 atoms in the primitive cell, and didn't keep that symmetry.", "The magnetic order is undecided, since the lowest states are too close to rank with confidence.", "Without a U, the gap in r²SCAN of a compound with moments on an open d shell can be several times too narrow."]}, "run_times": {"this_property": ["HSE06 single point with band energies (20 atoms, 45 k-points, bands at 10 k-points, spin-polarised): 45 s on 16 vCPUs (AMD EPYC).", "r²SCAN single point with independent-particle optics (20 atoms, 160 k-points, 80-point k-mesh for the optics, 144 bands, k·p interpolation between the k-points, spin-polarised): 59 s on 16 vCPUs (AMD EPYC).", "r²SCAN single point with independent-particle optics (20 atoms, 160 k-points, 1 k-point for the optics, 35 empty bands, spin-polarised): 33 s on 16 vCPUs (AMD EPYC).", "Together these used 37 vCPU-minutes."]}}